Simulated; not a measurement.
{"formula": "Mo5B3", "space_group": "I4/mcm", "property": "Bader charges", "method": {"name": "r²SCAN, with Bader's analysis of the density", "program": "our DFT code", "known_error": "In our tests on over 100 crystals, our DFT code's and VASP's mean charges of an element differed by 0.01 e in the median, and by about 0.3 e at most, in perchlorates, where our DFT code's match a calculation with all the electrons."}, "notes": ["Sites are numbered by element in the order of the structure's list, and are given only where an element's atoms differ by 0.05 e or more.", "A Bader charge is not an oxidation state: in a salt it's usually smaller, and in an alloy it also counts how the atoms share the space.", "Our own script averages the atoms' charges, and gives any maximum of the density on a bond between two like atoms of a non-metal or metalloid to those atoms.", "Electrons between the atoms, as in an electride, count as an atom's unless the density has a maximum there."], "values": {"mean_charges_e": {"Mo": 0.6, "B": -1.0}, "charges_of_unlike_sites_e": {"Mo1": 0.55, "Mo2": 0.61, "B1": -1.06, "B2": -0.97}, "mean_basin_volumes_Å3": {"Mo": 13.2, "B": 9.4}}, "structure": {"cell": {"a": 5.882, "c": 10.863}, "sites": [["Mo", "4c", 0, 0, 0], ["Mo", "16l", 0.1685, 0.6685, 0.1453], ["B", "4a", 0, 0, 0.25], ["B", "8h", 0.383, 0.883, 0]], "relaxed_in": "r²SCAN", "starting_structure": "a calculated one from the Open Quantum Materials Database"}, "ground_state": {"method": "r²SCAN", "program": "our DFT code", "energy_above_hull_meV_per_atom": 24, "magnetic_order": "none"}, "run_times": {"this_property": ["Our DFT code, r²SCAN single point with Bader charges (16 atoms, 432 k-points): 36 s on 4 vCPUs (AMD EPYC)."]}}